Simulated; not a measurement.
{"formula": "C12H8CdI2N2", "space_group": "C2/c", "property": "relaxed structure and formation energy", "method": {"name": "r²SCAN+rVV10", "program": "dft", "known_error": "On molecular and organic crystals with hydrogen in our tests, none with a Hubbard U, it put 14 formation energies 0.1 eV per atom below their measured enthalpies, and made volumes 5% too small, on average. Its competing phases and elements may have used any of our builds. Put on one zero, their energies agreed within 0.13 meV per atom in nine of ten, but about one magnetic run in fifty ended in another state."}, "notes": ["The values with spin–orbit coupling rest on a further run, with no atom moved. All the others leave it out.", "The hull is built from a list of measured and predicted phases of these elements, in the same method. Most of those were relaxed by a learned potential and then loosely by DFT, which in a few left the potential's cell as it was.", "The formation energy leaves out zero-point energy, which matters with so much hydrogen.", "An organic compound can lie far above the hull and still keep, since its bonds change only over high barriers.", "The groups are judged by their atoms' distances, and leave out bonds to metals.", "A label such as H1 counts that element's sites, in the structure's order.", "The formation energy is relative to N₂ molecules, H₂ molecules, hcp Cd, graphite and solid I₂.", "Our list of phases has no other structure of this formula, so none was compared.", "The gap in r²SCAN+rVV10 is typically 20 to 30% too narrow, by our tests.", "With spin–orbit coupling a gap in r²SCAN+rVV10 is usually too narrow, so it needn't be nearer the real one than the gap without."], "values": {"formation_energy_eV_per_atom": -0.081, "energy_above_hull_meV_per_atom": 177, "cohesive_energy_eV_per_atom": 5.08, "band_gap_eV": 2.33, "gap_is_direct": false, "least_direct_gap_eV": 2.36, "density_g_per_cm3": 2.73, "volume_Å3_per_atom": 13.32, "magnetic_order": "none", "formation_energy_with_spin_orbit_eV_per_atom": -0.079, "band_gap_with_spin_orbit_eV": 2.17, "least_direct_gap_with_spin_orbit_eV": 2.2, "covalent_groups_of_non_metals_per_formula_unit": {"C12H8N2": 1}, "dimensions_of_bonding": 1, "is_polar": false, "nearest_neighbours_Å": {"H–C": 1.08, "N–C": 1.32, "C–C": 1.36, "N–Cd": 2.37, "H–I": 2.88}, "neighbours": {"N": "2 C at 1.32 and 1.35 Å (119° apart) and 1 Cd at 2.37 Å", "H1, H2, H3 and H4": "1 C at 1.08 to 1.09 Å", "Cd": "2 N at 2.37 Å (71° apart) and 4 I (2 at 2.92 and 2 at 3.07 Å) [CdN₂I₄ octahedron, angles 71 to 99°]", "C1, C5 and C6": "1 H at 1.08 to 1.09 Å and 2 C at 1.36 to 1.42 Å (C–C–C 119 to 121°)", "C2": "1 N at 1.35 Å and 2 C at 1.42 and 1.44 Å", "C3": "3 C (1 at 1.41 and 2 at 1.42 Å)", "C4": "1 H at 1.09 Å, 1 N at 1.32 Å and 1 C at 1.40 Å (N–C–C 123°)", "I": "1 H at 2.88 Å (bonded to another atom) and 2 Cd at 2.92 and 3.07 Å (Cd–I–Cd 89°)"}, "shortest_distances_of_other_pairs_Å": {"Cd–C": 3.19}, "lowest_mixture_of_other_formulas": [{"formula": "C", "share_of_atoms": 0.46}, {"formula": "Cd(NH3)2I2", "space_group": "C2/m", "share_of_atoms": 0.44, "formation_energy_eV_per_atom": -0.53, "structure_is_by_analogy": true}, {"formula": "CH4", "space_group": "I-43m", "share_of_atoms": 0.1, "formation_energy_eV_per_atom": -0.258, "structure_is_from": "the Materials Project"}], "energy_above_that_mixture_meV_per_atom": 177}, "structure": {"cell": {"a": 16.298, "b": 11.088, "c": 7.598, "beta": 104.1}, "sites": [["N", "8f", 0.0722, 0.2444, 0.3888], ["H", "8f", 0.0675, 0.1682, 0.8654], ["H", "8f", 0.1656, 0.3325, 0.5728], ["H", "8f", 0.1853, 0.0541, 0.0671], ["H", "8f", 0.2439, 0.144, 0.6936], ["Cd", "4e", 0, 0.4182, 0.25], ["C", "8f", 0.0373, 0.0839, 0.8138], ["C", "8f", 0.0387, 0.138, 0.3204], ["C", "8f", 0.0769, 0.0264, 0.3839], ["C", "8f", 0.1426, 0.2446, 0.5199], ["C", "8f", 0.1534, 0.0297, 0.5181], ["C", "8f", 0.186, 0.1389, 0.5874], ["I", "8f", 0.1136, 0.4116, 0.9819]], "relaxed_in": "r²SCAN+rVV10", "before_relaxation": {"source": "a measured one from the Crystallography Open Database", "space_group": "C2/c", "cell": {"a": 16.683, "b": 11.12, "c": 7.725, "beta": 106.33}, "sites": [["N", "8f", 0.0721, 0.2483, 0.389], ["H", "8f", 0.0625, 0.1503, 0.8593], ["H", "8f", 0.1639, 0.3231, 0.5724], ["H", "8f", 0.1807, 0.035, 0.0647], ["H", "8f", 0.235, 0.1477, 0.6859], ["Cd", "4e", 0, 0.4213, 0.25], ["C", "8f", 0.0374, 0.0775, 0.8156], ["C", "8f", 0.0379, 0.1413, 0.3199], ["C", "8f", 0.0771, 0.0314, 0.3859], ["C", "8f", 0.1424, 0.2495, 0.5233], ["C", "8f", 0.1524, 0.0359, 0.5219], ["C", "8f", 0.1854, 0.1444, 0.5933], ["I", "8f", 0.1099, 0.4102, 0.9862]]}}, "measured": ["Measured at an unlisted temperature: a = 16.683 Å, b = 11.120 Å, c = 7.725 Å and β = 106.33° (Guo et al., Acta Crystallographica E, 2006; COD 2210927). The relaxed volume is 3.2% smaller. In the measured cell, the relaxed fractional coordinates put every atom but H within 0.08 Å of its measured place, and every H within 0.23 Å. A measured place of H is often rough, above all where it was found with X-rays, which hardly see H and put it too near the atom that it is bonded to."], "notes_on_the_results": {"notes": ["DFT reaches this structure both by itself and after a learned potential has taken the relaxation's first steps. No distortion of lower symmetry was looked for, except any that an order of spins or orbitals brings, so the crystal may be unstable against one.", "Through its 2 N and 4 I, Cd shares edges with 2 Cd. That count leaves out C.", "The strongest bonds, judged by their lengths, form chains, and the shortest contact between those is H–H at 2.79 Å. Between atoms other than H it is C–C at 3.33 Å.", "No moments survive from a start with parallel spins.", "The band gap is indirect, from a point near k = (1.07, 0, −0.17) to the zone-boundary point k = (1, 0, 0). At their nearest, the two edges' k-points lie 0.14 Å⁻¹ apart. The least direct gap lies at a point near k = (0.82, 0, 0.11). Here k is in the reciprocal axes of the conventional cell."]}, "run_times": {"relaxation_and_ground_state": ["The learned potential PET-MAD, first guess at the structure, which DFT may not use (50 atoms): 37 s on 4 vCPUs (AMD EPYC).", "r²SCAN+rVV10 single point, 3 runs (50 atoms): from 6 s (9 k-points) to 19 s (12 k-points, spin-polarised) on 16 vCPUs (AMD EPYC), summing to 37 s.", "r²SCAN+rVV10 relaxation, 5 runs (50 atoms): from 9 s (12 k-points, 2 steps) to 28 s (12 k-points, 10 steps) on 16 vCPUs (AMD EPYC), summing to 90 s.", "r²SCAN+rVV10 single point with band energies, 3 runs (50 atoms, 12 k-points): from 16 s (bands at 24 k-points) to 25 s (bands at 59 k-points) on 16 vCPUs (AMD EPYC), summing to 64 s.", "r²SCAN+rVV10+SOC single point with band energies, 2 runs (50 atoms, 9 k-points): 26 s (with a search for the band edges over many further k-points) and 30 s (bands at 14 k-points) on 16 vCPUs (AMD EPYC).", "Together these used 68 vCPU-minutes."]}}